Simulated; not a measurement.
{"property": "capture of carriers at a defect's level", "host": "monoclinic HfO₂", "formula": "HfO2", "space_group": "P2_1/c", "defect": "Lu on a site of Hf next to an interstitial F", "symbol": "Lu_Hf–F_i", "level": "(-1/-2)", "method": "Every value is calculated by DFT, and not measured, in our plane-wave PAW DFT code. Each is under its method's name: the screened hybrid HSE06; DD-r²SCAN, which is r²SCAN with a share of 1/ε∞ = 0.22 of unscreened exact exchange; the middle-range hybrid HISS; or plain r²SCAN, whose gap is too narrow. The cell has 144 sites, on r²SCAN's lattice, with one mean-value k-point and smooth cutoffs centred on 510 eV (HSE06 and HISS) and 570 eV (DD-r²SCAN and r²SCAN). Each charge's start came from a search of many sites, shapes and spins in r²SCAN and HSE06, on an earlier build. HSE06 relaxed those starts. To find two states that a downhill path joins, one charge's structure is then given the other charge and relaxed. Each method relaxed both states at those spins, and followed each along the line through the minima, with closed shells kept unpolarised. Lower electronic states were searched for at both minima's structures, and not at the other points. The points take a looser SCF tolerance than the default, which moved a test's energy by under 0.2 meV. Where the carrier leaves its orbital on the defect, the difference of the two curves is extended as a straight line. Levels have Kumagai and Oba's correction (Phys. Rev. B 89, 195205), and count from that method's own band edges. The ions beyond the cell are added, as a second vibration that a point charge displaces, to the relaxation energies, Huang–Rhys factors, light, barriers and cross-sections. Cross-sections follow Alkauskas, Yan and Van de Walle (Phys. Rev. B 90, 075202), on each method's anharmonic curves. All take HSE06's electron–phonon coupling with the bands within 26 meV of the edge, uncorrected for the cell's charge, and a point charge's Sommerfeld factor at HSE06's harmonic mean mass. That analysis is by our own code. There is no spin–orbit coupling, dispersion term, vibrational entropy or narrowing of the gap by vibrations.", "lab_check": {"result": "This kind missed most of the marks that were set before it was compared with measurements. Only its levels passed. The figures are HSE06's, mostly for Si, Ge and GaN, and no gate oxide or silicon nitride was checked.", "levels": "Passed in HSE06 and DD-r²SCAN, and missed in the other two. 55 of 57 were found, and missed by 0.13 eV on average (10% of the gap), and by up to 0.67. DD-r²SCAN's missed by 0.13, HISS's by 0.18 and r²SCAN's by 0.28. Differences within a host missed by 0.14 eV, which is 90% of their mean size, though those over 0.2 eV had the right sign in 93% of pairs. The only three in oxides (Ga₂O₃ and ZnO) were all about 0.4 eV too shallow (34 to 71% of their depth). HSE06's gaps of GaN and AlN are 8% too narrow, and the other hybrids' 5 to 16% too wide. Oxides' gaps may be further off.", "relaxation_energies": "Missed. 20 were too large by 0.17 eV on average (53% of the measured mean), as an offset and not a factor, and the other hybrids' were larger still. In GaN about 0.07 eV of that comes from how the measured ones are defined. Changes within a host were good to 28%, and those over 0.1 eV had the right sign in 96% of pairs. Ten phonon energies were 37% too low, largely as they leave out the ions beyond the cell.", "light": "Missed. All 16 energies were too low, by 0.45 eV on average (17%; DD-r²SCAN's missed by 12% and HISS's by 11%) and by up to 1.3 in ZnO, though changes over 0.2 eV within a host all had the right sign. Ten widths in GaN were within 11% on average, but their order was unreliable.", "cross_sections": "Missed badly. 30 of 44 got a value. The 16 that release under three times their relaxation energy were off by a median factor of 10, and by up to 10⁵. The other 14 were off by a median factor of about 6,000, and by up to 10¹⁰ or more, nearly all too low, as were all 7 at attractive centres.", "barriers": "Missed. The cross-sections' own had a value for only 11, which missed by 0.02 eV on average, or as much as their size. Of the 16 classical barriers on the curves, 8 were under 0.1 eV, and the rest were 0.12 to 2.3 eV. So a high barrier or a small cross-section here doesn't show that the real capture is slow."}, "known_error": "A random sample, of 69 levels of 25 defects, was repeated in HSE06 in a cell about twice as large, at one k-point. In gaps over 2 eV the levels moved by 0.3% of the gap on average, the relaxation energies by 1.5% of their mean and the barriers by 5% of theirs. In narrower gaps those were 1.3%, 7% and 27%, the last mostly in a few cases. Cross-sections typically moved under twofold, but at worst by over 10⁵ (in Ge). By the later, fuller set of those repeats, about one in nine distances between the minima, and one in seven Huang–Rhys factors, moved by 10% or more. Searching 26 crossings in all coordinates changed their barriers by about 20% of their mean, and lowered 5 by over 0.1 eV. In a small cell, VASP's HSE06 repeated 172 sums of the two relaxation energies to 0.3% of their mean in the wider gaps, and to 0.5% in the narrower. In one more it ended in another electronic state, and was 55% higher. A barrier that rests on an extended curve is rough. Searching 61 defects again, with three times the random moves, found a lower state at 7 of their 183 stable charges (4%).", "definitions": "Q is the mass-weighted distance along the straight line from the higher charge's minimum (x = 0) to the lower's (x = 1). A charge's relaxation energy is its energy at the other's structure above its own minimum. Its phonon energy is from the cell's curvature along Q about that minimum, and its Huang–Rhys factor counts the phonons in its relaxation. A barrier on the curves is the least classical energy at which the two states meet, with the carrier at its band's edge. Tunnelling or a crossing off the line can make a real activation energy far lower, and a repulsive centre's field adds to it. Marcus's is (released − λ)²/4λ, for the mean relaxation energy λ, where the two are within twofold. A capture is inverted if it releases more than the final charge's relaxation energy. Light's energies are vertical ones, between the level and that band's edge. They're given where they lie in the gap and both charges keep the carrier on the defect, and don't show that it glows. A width is at half height, for a Gaussian. It takes one vibration along the line for all those in the cell, and so is narrower than they would give wherever soft and stiff ones both take part. A cross-section is for direct capture by many phonons alone, into one final structure, and is the coefficient over √(3kT/m), with the density-of-states mass. It leaves out capture through excited or hydrogen-like states, other vibrations, Auger capture and light, so a real one can be far larger. The carrier is taken to be in its band, though many oxides trap holes by themselves. A host's atom between the sites, with an empty site beside it, has sometimes just swung aside by about 1 Å, with its bonds whole. A small v is a vacancy.", "notes_with_values_in_HSE06_unless_they_name_another_method": ["In this host HSE06 traps a hole with no defect, about 0.11 eV from its band's edge. So a defect binds one only by as much as its level is deeper than that.", "Some of these results are doubtful; see the notes after them."], "band_gap_eV": {"HSE06": 5.72, "DD-r²SCAN": 6.58, "HISS": 6.58, "r²SCAN": 4.59}, "level_above_valence_band_eV": {"HSE06": 2.06, "DD-r²SCAN": 2.54, "HISS": 2.59, "r²SCAN": 1.34}, "distance_between_the_minima_u½Å": {"HSE06": 3.74, "DD-r²SCAN": 3.75, "HISS": 3.8, "r²SCAN": 3.57}, "longest_move_of_an_atom_Å": {"HSE06": 0.3, "DD-r²SCAN": 0.28, "HISS": 0.27, "r²SCAN": 0.29}, "part_of_each_relaxation_energy_from_ions_beyond_the_cell_eV": 0.28, "states": [{"charge": -1, "net_spin_μB": 1, "structure_in_HSE06": "One O lies between the sites, with 5 O at 2.06 to 2.65 Å, 2 Hf at 2.15 to 2.16 Å, 1 F at 2.33 Å and 1 Lu at 2.41 Å. One Lu lies on a 7-fold site of Hf, with 7 O at 2.14 to 2.41 Å and 1 F at 2.31 Å. One F lies 0.88 Å from a 3-fold site of O, with 2 Hf at 2.15 to 2.25 Å, 1 Lu at 2.31 Å and 6 O at 2.33 to 2.69 Å.", "relaxation_is_a_rough_one_from_an_extended_curve_in": "r²SCAN", "relaxation_energy_eV": {"HSE06": 1.47, "DD-r²SCAN": 1.53, "HISS": 1.62, "r²SCAN": 1.25}, "phonon_energy_meV": {"HSE06": 29, "DD-r²SCAN": 29, "HISS": 29, "r²SCAN": 28}, "Huang_Rhys_factor": {"HSE06": 45.0, "DD-r²SCAN": 47.0, "HISS": 49.0, "r²SCAN": 39.0}}, {"charge": -2, "net_spin_μB": 0, "structure_in_HSE06": "One O lies between the sites, with 2 Hf at 2.04 to 2.19 Å, 1 Lu at 2.25 Å, 1 F at 2.34 Å and 3 O at 2.42 to 2.58 Å. One Lu lies on a 7-fold site of Hf, with 7 O at 2.14 to 2.45 Å and 1 F at 2.36 Å. One F lies between the sites, with 3 Hf at 2.14 to 2.73 Å, 6 O at 2.29 to 2.77 Å and 1 Lu at 2.36 Å. A 3-fold site of O is empty, 1.37 Å from the O, 1.84 Å from the Lu and 1.06 Å from the F.", "relaxation_energy_eV": {"HSE06": 1.81, "DD-r²SCAN": 1.84, "HISS": 1.9, "r²SCAN": 1.64}, "phonon_energy_meV": {"HSE06": 29, "DD-r²SCAN": 30, "HISS": 30, "r²SCAN": 29}, "Huang_Rhys_factor": {"HSE06": 56.0, "DD-r²SCAN": 56.0, "HISS": 58.0, "r²SCAN": 50.0}}], "electron_capture": {"reaction": "Lu_Hf–F_i(-1) + e⁻ → Lu_Hf–F_i(-2)", "centre": "repulsive", "energy_released_eV": {"HSE06": 3.66, "DD-r²SCAN": 4.04, "HISS": 3.99, "r²SCAN": 3.25}, "Marcus's_barrier_eV": {"HSE06": 0.62, "DD-r²SCAN": 0.83, "HISS": 0.71, "r²SCAN": 0.56}, "emitted_light_eV": {"HSE06": 1.85, "DD-r²SCAN": 2.21, "HISS": 2.09, "r²SCAN": 1.61}, "its_width_at_0_K_eV": {"HSE06": 0.65, "DD-r²SCAN": 0.65, "HISS": 0.66, "r²SCAN": 0.62}, "absorbed_light_that_frees_the_carrier_eV": {"HSE06": 5.13, "DD-r²SCAN": 5.58, "HISS": 5.61}, "direct_multiphonon_cross_section_at_300_K_cm²": {"HSE06": 4.4e-23, "DD-r²SCAN": "under 1e-24", "HISS": 3.8e-24, "r²SCAN": 2.8e-22}, "in_HSE06": {"coupling_eV_per_u½Å": 0.0033, "coupling_taken_at": "Lu_Hf–F_i(-2)", "Sommerfeld_factor_at_300_K": 0.009, "coefficient_at_300_K_cm³_per_s": 4.1e-16, "cross_section_cm²": {"150 K": "under 1e-24", "450 K": 1e-21}, "its_activation_energy_near_300_K_eV": 0.2}}, "hole_capture": {"reaction": "Lu_Hf–F_i(-2) + h⁺ → Lu_Hf–F_i(-1)", "centre": "attractive", "energy_released_eV": {"HSE06": 2.06, "DD-r²SCAN": 2.54, "HISS": 2.59, "r²SCAN": 1.34}, "barrier_rests_on_an_extended_curve_in": "HSE06, DD-r²SCAN and r²SCAN", "barrier_on_the_curves_eV": {"HSE06": 0.08, "r²SCAN": 0.0}, "Marcus's_barrier_eV": {"HSE06": 0.03, "DD-r²SCAN": 0.11, "HISS": 0.1, "r²SCAN": 0.0}, "emitted_light_eV": {"HSE06": 0.59, "DD-r²SCAN": 1.0, "HISS": 0.97}, "its_width_at_0_K_eV": {"DD-r²SCAN": 0.53, "HISS": 0.55}, "absorbed_light_that_frees_the_carrier_eV": {"HSE06": 3.87, "DD-r²SCAN": 4.37, "HISS": 4.48, "r²SCAN": 2.98}, "doubts_on_the_cross_section": "An attractive centre often captures much faster through its hydrogen-like states.", "direct_multiphonon_cross_section_at_300_K_cm²": {"HSE06": 2.5e-16, "DD-r²SCAN": 5.7e-18, "HISS": 1.3e-17, "r²SCAN": 1.7e-15}, "its_range_among_the_hybrids_in_decades": 1.6, "in_HSE06": {"coupling_eV_per_u½Å": 0.0011, "coupling_taken_at": "Lu_Hf–F_i(-1)", "Sommerfeld_factor_at_300_K": 30.0, "coefficient_at_300_K_cm³_per_s": 1.6e-09, "cross_section_cm²": {"150 K": 2.8e-16, "450 K": 2.5e-16}, "its_activation_energy_near_300_K_eV": 0.0}}, "agreement_between_methods": {"the_level_lies": {"in the gap's lower half": "HSE06, DD-r²SCAN, HISS and r²SCAN"}, "the_lower_barrier_on_the_curves_is": {"the hole's": "HSE06, DD-r²SCAN, HISS and r²SCAN"}, "the_electron's_capture_is": {"inverted": "HSE06, DD-r²SCAN, HISS and r²SCAN"}, "the_hole's_capture_is": {"inverted": "HSE06, DD-r²SCAN, HISS and r²SCAN"}, "range_of_λ_among_the_hybrids_as_percent_of_its_mean": 7}, "atoms_in_HSE06": {"orbital_that_takes_the_carrier": "By Löwdin's projections at x = 0.5 and one k-point, which can make like atoms differ, it has 55% on O1 (mostly p) and 29% on O2 (mostly p), and 2% on the half of the atoms that is furthest from the defect.", "bonds_and_near_distances_that_change_most_Å_from_-1_to_-2": ["O1–O2 2.06 → 2.42", "Hf4–F1 2.909 → 2.735", "O1–Lu1 2.414 → 2.249", "O6–Lu1 2.322 → 2.453", "O11–Hf1 2.272 → 2.398", "Hf2–O1 2.162 → 2.043", "O10–Hf2 2.180 → 2.256"], "columns": "atom | place at x = 0, in Å from the defect's middle | move to x = 1, in Å | moments at x = 0 and 1, in μB | Bader charges likewise", "nearest_atoms": ["O1 | 0.91 -0.13 -1.03 | 0.11 -0.07 0.27 | 0.59 0.00 | -0.97 -1.36", "Lu1 | -1.14 -0.76 0.09 | 0.13 0.03 -0.04 | 0.01 0.00 | 2.26 2.25", "F1 | 0.23 0.90 0.95 | -0.04 0.16 0.08 | 0.00 0.00 | -0.82 -0.82", "O2 | 1.06 1.38 -2.42 | 0.04 0.09 -0.09 | 0.34 0.00 | -1.15 -1.35", "O3 | -0.08 -2.51 -0.56 | -0.06 -0.09 0.02 | 0.02 0.00 | -1.35 -1.35", "Hf1 | 2.05 -0.43 -2.83 | -0.08 0.05 0.10 | 0.00 0.00 | 2.77 2.76", "Hf2 | 1.68 1.77 -0.37 | -0.06 -0.06 -0.03 | 0.00 0.00 | 2.78 2.76", "O4 | -1.91 0.75 -1.33 | 0.03 0.01 -0.02 | 0.00 0.00 | -1.41 -1.42", "O5 | -0.39 -1.47 2.06 | 0.01 0.01 -0.02 | 0.00 0.00 | -1.37 -1.37", "Hf3 | 1.26 -0.40 2.46 | 0.01 0.01 -0.01 | 0.00 0.00 | 2.77 2.76", "O6 | -2.80 -1.96 1.17 | 0.00 0.00 0.01 | 0.00 0.00 | -1.42 -1.41", "O7 | -2.38 -1.89 -1.53 | 0.00 0.01 0.00 | 0.00 0.00 | -1.41 -1.41", "O8 | 0.01 1.00 3.26 | -0.01 -0.04 0.05 | 0.00 0.00 | -1.34 -1.34", "O9 | -2.38 0.78 1.39 | 0.00 0.00 -0.01 | 0.00 0.00 | -1.40 -1.40", "Hf4 | -1.63 2.17 2.79 | 0.02 -0.02 -0.01 | 0.00 0.00 | 2.78 2.78", "O10 | 2.76 3.32 -1.47 | 0.01 0.01 -0.01 | 0.00 0.00 | -1.40 -1.40", "O11 | 3.19 -1.96 -4.07 | -0.01 -0.01 0.01 | 0.00 0.00 | -1.41 -1.41"]}, "curves_in_HSE06": {"columns": "x | Q in u½Å | the cell's energy in eV above its own minimum, of Lu_Hf–F_i(-1) | of Lu_Hf–F_i(-2). Brackets mark a point that the curve leaves out, as one charge's electrons are changing their state there or before it, and a dash one that wasn't obtained.", "points": ["-1.25 | -4.67 | 2.613 | (7.251)", "-0.94 | -3.52 | 1.419 | (5.919)", "-0.64 | -2.38 | 0.618 | 4.260", "-0.33 | -1.22 | 0.155 | 2.752", "0.00 | 0.00 | 0.000 | 1.528", "0.25 | 0.94 | 0.084 | 0.844", "0.50 | 1.87 | 0.323 | 0.369", "0.75 | 2.81 | 0.699 | 0.091", "1.00 | 3.74 | 1.190 | 0.000", "1.31 | 4.90 | (1.859) | 0.135", "1.65 | 6.19 | – | 0.594", "2.01 | 7.53 | – | 1.395", "2.39 | 8.94 | – | 2.595"]}, "host_crystal": {"primitive_cell_Å": ["5.1136 0.0000 -0.0068", "0.0000 5.1816 0.0000", "-0.8647 0.0000 5.2237"], "supercell_matrix": [[-1, 2, -1], [1, 2, 1], [2, -1, -1]], "nearest_image_Å": 12.4, "means_over_directions_in_r²SCAN": {"optical_permittivity": 4.55, "static_permittivity": 17.6, "mean_longitudinal_optical_phonon_meV": 83}, "masses_of_one_band_and_valley_in_HSE06": {"electron": {"density_of_states": 1.6, "harmonic_mean": 1.3}, "hole": {"density_of_states": 3.1, "harmonic_mean": 2.7}}}, "notes_on_the_results": {"notes_with_values_in_HSE06_unless_they_name_another_method": ["This Lu_Hf–F_i(-2) lies 0.41 eV above the lowest that was found at that charge, and so is metastable. The level between the two charges' lowest states is at 1.65 eV from the valence band's edge."]}, "run_times": ["HSE06 relaxation and search for lower electronic states in our DFT code, 4 runs (145 atoms): 30 to 46 s each on one H100.", "HSE06 in our DFT code: both charges' relaxations, the points of both curves, and the searches for lower electronic states (145 atoms): 225 s on one H100.", "HSE06 relaxation of the perfect supercell, and band edges in the primitive cell, in our DFT code (144 atoms): 19 s on one H200.", "HSE06 electron–phonon couplings with the band edges in our DFT code (145 atoms): 166 s on one H100.", "DD-r²SCAN in our DFT code: both charges' relaxations, the points of both curves, and the searches for lower electronic states (145 atoms): 325 s on one H100.", "DD-r²SCAN relaxation of the perfect supercell, and band edges in the primitive cell, in our DFT code (144 atoms): 26 s on one H200.", "HISS in our DFT code: both charges' relaxations, the points of both curves, and the searches for lower electronic states (145 atoms): 386 s on one H100.", "HISS relaxation of the perfect supercell, and band edges in the primitive cell, in our DFT code (144 atoms): 49 s on one H200.", "r²SCAN in our DFT code: both charges' relaxations, the points of both curves, and the searches for lower electronic states (145 atoms): 1,279 s on 32 vCPUs (AMD EPYC 9755).", "r²SCAN relaxation of the perfect supercell, and band edges in the primitive cell, in our DFT code (144 atoms): 21 s on 32 vCPUs (AMD EPYC)."]}